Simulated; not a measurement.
{"material": "CaCu2Sn2", "space_group": "C2/m (12)", "method": "Plane-wave PAW DFT in our DFT code, on a perfect, fully ordered crystal, which may really be disordered, or stable only at another pressure or temperature. The main method, r²SCAN, relaxed it at 0 K within its space group, and searched its primitive cell for a lower electronic or magnetic state. Its Fermi surface is in r²SCAN, PBEsol, LAK (the meta-GGA of Lebeda, Aschebrock and Kümmel), HSE06 and r²SCAN with spin–orbit coupling, all from that structure and any moments, with no further search. Spin–orbit coupling is left out unless it's named. The interpolated bands were cut into sheets at a row of energies, for a thermal mean at 295 K, and Chambers's formula was summed over the electrons' semiclassical orbits on them, without magnetic breakdown. Except in any section on phonons, the scattering isn't calculated. Every state is assumed to have either the same mean free path λ or the same relaxation time, whose size then cancels from the weak-field Hall coefficient.", "definitions": "The Hall tensor R is that of E = (R B) × J, and is negative for electrons. Its mean is a third of its trace. The Hall density is 1/|eR|, from that mean, and counts the carriers only for a single round pocket. ρλ is the resistivity times an equal path, and its mean is that of the mean conductivity. The Hall mobility is the size of the mean R over the mean resistivity, so in an anisotropic metal it mixes directions. It's left out where the anisotropy is extreme, or puts it above the mobility for every choice of axes. The ballistic conductance is per area of the named plane. x lies along a, y in the plane of a and b, and z at right angles to both.", "tests": "Our tests, as shares of a Hall tensor's largest component (or of 0.5e-10 m³/C, if that is more), for assumed scattering: in the main method, finer meshes and sheets moved about 4,000 metals' tensors at 0 K by a median 0.3%, about one in 100 by over 10%, and the worst by 56%. Our own sum over the triangles stands in for the orbits where the usual sheets failed, where ρλ differs over tenfold between directions, or where the tensors at 0 and 295 K lie very far apart. In PBEsol, VASP with BoltzTraP2 repeated 131 cells of up to 8 atoms within a median 2.5% for equal paths and 5% for equal times, though a tenth were over about 20% off, and the worst 73%. The finer settings moved the mean transverse magnetoresistance at 100 T nm by a median 0.3% of itself and up to 20%, where it's over 0.001%. HSE06's k-mesh is twice as coarse as the others', and neither it nor the phonons' meshes were tested.", "lab_check": "Our Hall coefficients missed their lab check, which was fixed beforehand for equal paths. In 15 nonmagnetic compounds at room temperature, two of them silicides and none an aluminide, the main method's differed from the measured ones by a median 59%, with one sign wrong, and 5 of 14 elements' signs were wrong too. For equal times the compounds' differed by 57%, with no sign wrong. With the phonons' own scattering they differed by 39%, with no sign wrong, in the 14 that gave a value. Most of the measurements are of films or were read off figures, and three doubtful ones were left out. Other studies of three of our worst misses, which we looked for only afterwards, differ from those used by up to tenfold and lie nearer to ours, so these figures may overstate our errors up to twofold.", "with_the_phonons'_scattering": "Its phonons weren't calculated, so its stability is unchecked too.", "Hall_coefficient_at_295_K_for_assumed_scattering_1e-10_m3_C": {"r²SCAN": {"equal_mean_free_paths": {"xx": 3.02, "xz": 0.974, "yy": 2.71, "zx": 0.589, "zz": 1.18, "mean": 2.31}, "equal_relaxation_times": {"xx": 0.953, "xz": 0.736, "yy": 2.03, "zx": 0.38, "zz": 1.82, "mean": 1.6}}, "PBEsol": {"equal_mean_free_paths": {"xx": 2.91, "xz": 0.965, "yy": 2.76, "zx": 0.623, "zz": 1.14, "mean": 2.27}, "equal_relaxation_times": {"xx": 1.03, "xz": 0.66, "yy": 2.26, "zx": 0.354, "zz": 1.74, "mean": 1.68}}, "LAK": {"equal_mean_free_paths": {"xx": 3.03, "xz": 0.984, "yy": 2.69, "zx": 0.59, "zz": 1.22, "mean": 2.31}, "equal_relaxation_times": {"xx": 0.967, "xz": 0.693, "yy": 2.02, "zx": 0.35, "zz": 1.86, "mean": 1.61}}, "HSE06": {"equal_mean_free_paths": {"xx": 3.24, "xz": 0.953, "yy": 2.75, "zx": 0.523, "zz": 1.05, "mean": 2.35}, "equal_relaxation_times": {"xx": 1.0, "xz": 0.955, "yy": 2.2, "zx": 0.414, "zz": 1.53, "mean": 1.58}}, "r²SCAN with spin–orbit coupling": {"equal_mean_free_paths": {"xx": 2.91, "xz": 1.0, "yy": 2.77, "zx": 0.603, "zz": 1.0, "mean": 2.23}, "equal_relaxation_times": {"xx": 0.79, "xz": 0.78, "yy": 1.57, "zx": 0.411, "zz": 1.61, "mean": 1.33}}}, "its_mean_for_equal_paths": {"sign": "All 5 methods with a value have it positive, though they share that assumption.", "range_across_methods_1e-10_m3_C": 0.12, "as_percent_of_their_mean_size": 5.2}, "from_that_mean": {"r²SCAN": {"sign": "as of holes", "Hall_density_1e22_per_cm3": 2.71, "Hall_density_per_atom": 0.572, "Hall_mobility_for_each_nm_of_path_cm2_V_s": 1.54}, "PBEsol": {"sign": "as of holes", "Hall_density_1e22_per_cm3": 2.75, "Hall_density_per_atom": 0.581, "Hall_mobility_for_each_nm_of_path_cm2_V_s": 1.56}, "LAK": {"sign": "as of holes", "Hall_density_1e22_per_cm3": 2.7, "Hall_density_per_atom": 0.57, "Hall_mobility_for_each_nm_of_path_cm2_V_s": 1.56}, "HSE06": {"sign": "as of holes", "Hall_density_1e22_per_cm3": 2.66, "Hall_density_per_atom": 0.562, "Hall_mobility_for_each_nm_of_path_cm2_V_s": 1.55}, "r²SCAN with spin–orbit coupling": {"sign": "as of holes", "Hall_density_1e22_per_cm3": 2.8, "Hall_density_per_atom": 0.592, "Hall_mobility_for_each_nm_of_path_cm2_V_s": 1.46}}, "by_band_in_r²SCAN_for_equal_paths": {"about": "The bands near the Fermi level, upwards in energy, but for those with next to no part. Two that a screw axis sticks together on a face of the zone count as one.", "bands": [{"percent_of_the_conductivity": 12.8, "part_of_the_mean_Hall_coefficient_1e-10_m3_C": 2.25}, {"percent_of_the_conductivity": 43.6, "part_of_the_mean_Hall_coefficient_1e-10_m3_C": 1.02}, {"percent_of_the_conductivity": 43.6, "part_of_the_mean_Hall_coefficient_1e-10_m3_C": -0.963}]}, "magnetoresistance": {"about": "The rise of the resistivity in a field, in % and to no finer than 0.001, for equal paths. It depends only on the field times the path. A mean is over fields and currents along x, y and z. These values have no lab check.", "transverse_mean": {"r²SCAN": {"100 T nm": 1.2, "1000 T nm": 34.0}, "PBEsol": {"100 T nm": 1.2, "1000 T nm": 34.0}, "LAK": {"100 T nm": 1.2, "1000 T nm": 33.0}, "HSE06": {"100 T nm": 1.2, "1000 T nm": 33.0}, "r²SCAN with spin–orbit coupling": {"100 T nm": 1.0, "1000 T nm": 33.0}}, "longitudinal_mean": {"r²SCAN": {"100 T nm": 0.46, "1000 T nm": 14.0}, "PBEsol": {"100 T nm": 0.51, "1000 T nm": 15.0}, "LAK": {"100 T nm": 0.46, "1000 T nm": 14.0}, "HSE06": {"100 T nm": 0.49, "1000 T nm": 14.0}, "r²SCAN with spin–orbit coupling": {"100 T nm": 0.38, "1000 T nm": 14.0}}, "in_r²SCAN_at_100_T_nm": {"field along x": {"current along x": 0.36, "current along y": 0.41, "current along z": 1.1}, "field along y": {"current along x": 1.6, "current along y": 0.29, "current along z": 2.1}, "field along z": {"current along x": 1.3, "current along y": 0.61, "current along z": 0.72}}}, "Fermi_surface": {"r²SCAN": {"rho_lambda_1e-16_ohm_m2": {"xx": 12.5, "xz": 0.192, "yy": 14.2, "zx": 0.192, "zz": 20.1, "mean": 15.0}, "mean_speed_1e5_m_s": 8.46, "ballistic_conductance_1e15_S_m2": {"(001)": 0.416, "(100)": 0.538, "(010)": 0.504, "(110)": 0.525, "(101)": 0.441, "(011)": 0.47, "(111)": 0.471}}, "PBEsol": {"rho_lambda_1e-16_ohm_m2": {"xx": 12.3, "xz": 0.0189, "yy": 13.8, "zx": 0.0189, "zz": 19.1, "mean": 14.6}, "mean_speed_1e5_m_s": 8.08, "ballistic_conductance_1e15_S_m2": {"(001)": 0.434, "(100)": 0.549, "(010)": 0.517, "(110)": 0.538, "(101)": 0.46, "(011)": 0.487, "(111)": 0.489}}, "LAK": {"rho_lambda_1e-16_ohm_m2": {"xx": 12.3, "xz": 0.14, "yy": 14.2, "zx": 0.14, "zz": 20.1, "mean": 14.9}, "mean_speed_1e5_m_s": 8.64, "ballistic_conductance_1e15_S_m2": {"(001)": 0.417, "(100)": 0.546, "(010)": 0.503, "(110)": 0.527, "(101)": 0.444, "(011)": 0.47, "(111)": 0.473}}, "HSE06": {"rho_lambda_1e-16_ohm_m2": {"xx": 12.2, "xz": 0.0443, "yy": 14.1, "zx": 0.0443, "zz": 22.1, "mean": 15.2}, "mean_speed_1e5_m_s": 9.66, "ballistic_conductance_1e15_S_m2": {"(001)": 0.391, "(100)": 0.543, "(010)": 0.501, "(110)": 0.524, "(101)": 0.422, "(011)": 0.459, "(111)": 0.461}}, "r²SCAN with spin–orbit coupling": {"rho_lambda_1e-16_ohm_m2": {"xx": 12.8, "xz": 0.26, "yy": 14.2, "zx": 0.26, "zz": 20.5, "mean": 15.2}, "mean_speed_1e5_m_s": 8.32, "ballistic_conductance_1e15_S_m2": {"(001)": 0.41, "(100)": 0.526, "(010)": 0.501, "(110)": 0.52, "(101)": 0.431, "(011)": 0.464, "(111)": 0.464}}}, "at_0_K": {"Hall_coefficient_1e-10_m3_C": {"r²SCAN": {"equal_mean_free_paths": {"xx": 3.02, "xz": 0.971, "yy": 2.71, "zx": 0.588, "zz": 1.18, "mean": 2.31}, "equal_relaxation_times": {"xx": 0.963, "xz": 0.738, "yy": 2.03, "zx": 0.381, "zz": 1.82, "mean": 1.6}}}, "largest_change_of_a_component_with_finer_meshes_and_sheets_in_r²SCAN": {"equal_mean_free_paths": {"1e-10_m3_C": 0.005, "percent_of_the_largest_component": 0.2}, "equal_relaxation_times": {"1e-10_m3_C": 0.002, "percent_of_the_largest_component": 0.1}}}, "copper_calculated_likewise": {"Hall_coefficient_at_295_K_1e-10_m3_C": {"with_the_phonons'_scattering": {"r²SCAN": -0.399, "PBEsol": -0.389, "RPBE": -0.477}, "equal_mean_free_paths": {"r²SCAN": -0.357, "PBEsol": -0.358, "LAK": -0.35, "HSE06": -0.375}, "equal_relaxation_times": {"r²SCAN": -0.452, "PBEsol": -0.453, "LAK": -0.444, "HSE06": -0.472}}, "transverse_magnetoresistance_at_100_T_nm_percent": {"r²SCAN": 0.027, "PBEsol": 0.027, "LAK": 0.027, "HSE06": 0.028}}, "structure_in_r²SCAN": {"conventional_cell": {"lengths_A": [10.9521, 4.2112, 4.8052], "angles_deg": [90.0, 107.62, 90.0]}, "primitive_vectors_A": [[5.476, -2.1056, 0.0], [5.476, 2.1056, 0.0], [-1.4544, 0.0, 4.5798]], "fractional_sites": [["Ca", 0.0, 0.0, 0.0], ["Cu", 0.261, 0.261, 0.8656], ["Cu", 0.739, 0.739, 0.1344], ["Sn", 0.3568, 0.3568, 0.4302], ["Sn", 0.6432, 0.6432, 0.5698]]}, "run_times": ["r²SCAN relaxation of the crystal, with a search for lower electronic states, in our DFT code (5 atoms): 217 s on 32 vCPUs (Intel Xeon).", "r²SCAN Fermi sheets at 295 K, with their orbits in a magnetic field, in our DFT code (5 atoms): 247 s on 16 vCPUs (AMD EPYC).", "r²SCAN Fermi sheets at 0 K, with their orbits in a magnetic field, in our DFT code, 2 runs (5 atoms): 60 to 83 s each on 16 vCPUs (AMD EPYC, Intel Xeon).", "PBEsol Fermi sheets at 295 K, with their orbits in a magnetic field, in our DFT code (5 atoms): 140 s on 16 vCPUs (AMD EPYC).", "LAK Fermi sheets at 295 K, with their orbits in a magnetic field, in our DFT code (5 atoms): 113 s on 16 vCPUs (AMD EPYC).", "HSE06 Fermi sheets at 295 K, with their orbits in a magnetic field, in our DFT code (5 atoms): 201 s on 16 vCPUs (AMD EPYC).", "r²SCAN with spin–orbit coupling Fermi sheets at 295 K, with their orbits in a magnetic field, in our DFT code (5 atoms): 191 s on 16 vCPUs (Intel Xeon)."]}